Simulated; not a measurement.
{"formula": "NbSe2", "space_group": "R-3m", "property": "optical response and colour of a metal", "method": {"name": "r²SCAN+rVV10", "program": "dft", "known_error": "In our tests on 21 metals, its reflectance near 633 nm missed the measured one by 4 percentage points in the median, but by 19 to 28 in copper, TiN and AuAl₂, and in an earlier test by 38 in VN."}, "notes": ["The spectrum is that of independent particles, without local fields or spin–orbit coupling. The free electrons' damping isn't calculated, but taken as 0.1 eV. The transitions between bands are smeared by 0.1 eV, and their lifetimes, which would smooth peaks and dips, are left out.", "A reflectance is a flat surface's at normal incidence, and the colour is that of its mirror reflection in daylight. They and ε are means over polarisations. The film is free-standing and has that mean ε, and the sunlight is AM1.5G. The sphere is far smaller than the wavelength, and a value for a range is a mean over photon energy. The dip is the lowest clear local minimum from 390 to 750 nm, and its place is only rough.", "Local fields would change ε most for light polarised perpendicular to its layers.", "The lowest plasmon is taken as the first energy at which ε₁ rises through zero with an ε₂ under 2, or under 5 if that zero is sharp. The strongest peak of energy loss can lie far higher. Over 8 eV ε₁ often grazes zero, so the plasmon can be many eV wide, and another zero could have counted. Its energy hasn't been tested against measurement."], "values": {"unscreened_plasma_energy_of_free_electrons_eV": 4.04, "least_unscreened_plasma_energy_over_polarisations_eV": 1.79, "polarisation_of_plasmon_and_onset": "across c", "lowest_plasmon_eV": 20.41, "interband_onset_eV": null, "reflectance_percent": {"450 nm": 21, "550 nm": 26, "633 nm": 41, "650 nm": 44}, "permittivity_at_633_nm": {"ε1": 0.92, "ε2": 4.0}, "dip_in_reflectance": {"wavelength_nm": 470, "reflectance_percent": 20}, "interband_ε2": {"0.5 eV": 16, "0.75 eV": 14, "1 eV": 17, "1.25 eV": 13, "1.5 eV": 7.2, "2 eV": 3.7, "3 eV": 4.0, "5 eV": 13}, "colour_CIELAB": {"L*": 60, "a*": 10, "b*": 10, "C*": 14}, "sunlight_absorbed_by_an_opaque_piece_percent": 56, "daylight_through_a_10_nm_film_percent": 67, "width_of_hyperbolic_range_eV": 0.44, "absorption_of_a_small_sphere_in_water_um2_per_um3": {"400 to 700 nm": 19, "700 to 1350 nm": 7.1}, "mean_interband_ε2_from_800_to_2500_nm": 14}, "measured": ["Measured on NbSe2 (P63/mmc): plasma energy 1.21 eV (along c, from the integrated optical conductivity, on a single crystal).", "Measured on NbSe2 (P63/mmc): plasma energy 1.21 eV (along c, conductivity sum rule to 8).", "Measured on NbSe2 (P63/mmc): plasma energy 2.71 eV (in the basal plane, conductivity sum rule to 8)."], "structure": {"cell": {"a": 3.48, "c": 19.349}, "sites": [["Nb", "3a", 0, 0, 0], ["Se", "6c", 0, 0, 0.2479]], "relaxed_in": "r²SCAN+rVV10", "starting_structure": "a calculated one from the Alexandria database"}, "ground_state": {"method": "r²SCAN+rVV10", "program": "dft", "energy_above_hull_meV_per_atom": 55, "magnetic_order": "none"}, "notes_on_the_results": {"notes": ["The free electrons' plasma energy is 4.04 eV (4.8 across c and 1.8 along c). The plasmon is given for light polarised across c, where the crystal conducts best. That polarisation's ε₁ first rises through zero at 2.17 eV, but with an ε₂ of 4.1 that is too damped to count as a plasmon. With such a loss a zero counts only if its width is under a fifth of its energy, and this one's width is 0.70 eV. The lowest zero that is sharp, or has little loss, is the plasmon at 20.41 eV.", "Up to 8 eV, the mean ε₂ of the transitions between bands has local peaks of 18 at 1.0 eV and 13 at 5.0 eV. For light polarised across c, the ε₂ of the transitions between bands is already over 1 at 0.3 eV, the lowest energy that is looked at, so no onset is given. A clear window, in which it stays under 1 just above the plasmon, is looked for only where the plasmon lies under 5 eV.", "At 633 nm, by axis, ε is −2.9 + 4.5i across c and 8.5 + 3.1i along c. Depending on the polarisation, it reflects 48% across c and 26% along c, a contrast of 22 points.", "Between 0.5 and 5 eV, a small sphere of it in water absorbs with its most prominent peak at 1.98 eV, where its cross-section for each volume is 32 μm² per μm³ and ε is −2.5 + 4.4i for the polarisation that absorbs most. The sphere's plasmon needs ε₁ near −3.5 and a small ε₂.", "From 1.32 eV to 1.76 eV the crystal is hyperbolic: ε₁ is negative for one polarisation and positive for another, and in both larger in size than ε₂. The loss matters least at 1.48 eV, where ε is −12 + 10i across c and 8.5 + 3.3i along c. Its lower end is set by the negative ε₁, and just beyond it ε is −16 + 16i across c. Its upper end is set by the negative ε₁, and just beyond it ε is −6.0 + 6.0i across c.", "The remaining notes are on the crystal's structure and ground state.", "The crystal lies 55 meV per atom above another structure of this formula, a measured one (COD 1539310) in space group P6_3/mmc."]}, "run_times": {"this_property": ["r²SCAN+rVV10 single point with independent-particle optics (3 atoms, 1,323 k-points, 48 bands, k·p interpolation between the k-points): 36 s on 4 vCPUs (Intel Xeon)."]}}